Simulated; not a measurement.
{"film": "amorphous In–Ga–Zn oxide (In:Ga:Zn = 5:1:3)", "defect": "two H in an oxygen vacancy", "method": "Plane-wave PAW DFT in VASP 6.6.1, with the potentials In_d, Ga_d_GW, Zn, O and H, at 450 eV, in a periodic amorphous cell of about 72 metal atoms, made self-consistent at the one k-point (¼, ¼, ¼). Each run begins with a rough one in PBEsol, which in a charged cell gives a BRMIX warning, as it starts from neutral atoms. Every run is a single point at a structure that r²SCAN relaxed in our DFT code, in a cell that a learned potential had quenched. A defect's structure is a minimum from a search about one site. It needn't be the lowest there, nor its charge the stable one. The cell has one defect for about 100 O, and a uniform background cancels any charge. Its O are matched to the perfect film's by the least movement, which also names any vacant site, and a distance from the defect is from the nearest of that site and its H. r²SCAN and LAK are meta-GGAs, and HSE06 is a screened hybrid. A shift is a core electron's binding energy, as XPS sees it, less its element's mean in the perfect cell. An initial-state shift has no hole, and is that of the depth of r²SCAN's 1s level, for the metals too. A shift with the hole comes from the cost in total energy of taking an electron from one atom's O 1s, In 3d, Ga 2p or Zn 2p shell and out of the cell, while the valence electrons relax, without spin, and the atoms and the other core electrons are held. That cost less the 1s level's depth is set against its mean over eight O, or two atoms of that metal, drawn at random from the perfect cell, and the difference is added to the initial-state shift. A defect's cell is aligned with the perfect one on the levels of the half of the atoms that lie furthest from the defect. The atoms described are any hydroxyl's O, the nearest metal to any H on metal and, where electrons are trapped, the nearby metal or pair of metals whose spheres gain most s electrons in r²SCAN. Beside an H, those must also match the metals that hold the electrons in our DFT code. If that leaves no O or no metal, the most changed one is added, which is that within 4 Å whose 1s level the defect moves most, up or down. In, Ga and Zn count as bonded to O within 2.65, 2.35 and 2.5 Å, and to H within 2.45, 2.2 and 2.25, and H to O within 1.3.", "film's_making": "The film is modelled by 6 cubic, periodic and stoichiometric cells of 168 atoms, with no surface and no hydrogen of their own. A learned potential cooled each from a melt, at 10 K/ps from 1,900 to 700 K, at no pressure. 2 more of this film's cells were dropped for beginning to crystallise. r²SCAN relaxed the cells to zero pressure, though a cube keeps a shear stress of about 1 GPa, and aged them: it put a vacancy (neutral, and +2) or a proton at each O, or a hydride beside each metal atom, relaxed, undid that and relaxed again, and kept any form that was over 0.04 eV lower with no O–O or metal–metal bond. A wider search can still find lower ones. A sputtered or ALD film isn't made so, and its structure may differ.", "known_errors": "An initial-state shift can have the wrong sign beside a defect: in our first 450 or so defects, r²SCAN's hole added 0.4 to 1.0 eV at a hydroxyl, and took 0.3 to 1.0 eV from a metal with trapped electrons, 0.2 ± 0.1 from a hydride's metal and 0.1 ± 0.2 from an O beside a vacancy. Beside a charged defect that was alone, with no free carriers, the shifts would be roughly 0.2 eV higher for each positive charge and lower for each negative one, which can be 100% of them, and that isn't added. The few drawn atoms leave the zero of the shifts with a hole unsure by about 0.04 eV, or 8% of a shift of 0.5 eV. In five defects' cells, a cutoff of 600 eV or four k-points moved r²SCAN's shifts by at most 0.01 eV, or 2% of their mean size. Between gases, such shifts were within about 5% of those of PySCF with all electrons, though each metal had only two or three gases. No larger cell was tried, and no second code has repeated a film.", "lab_check": "Against hydroxyls' measured O 1s shifts in eight crystalline hydroxides and oxyhydroxides, r²SCAN's were 14% (0.16 eV) off on average, mostly too small, which passes our bar of 25%. LAK's and HSE06's were 12% off. In amorphous InGaZnO₄, ZnGa₂O₄ and ZnAl₂O₄, seven separations of O 1s from a metal's line, less the same in that metal's own oxide, were 92% (0.23 eV) off in r²SCAN, which misses that bar, though the sources themselves scatter by 0.1 to 0.3 eV. The shifts of metal–metal bonds in GaSe and InSe had the right sign and were 33% too small, but are too few for a test. No shift at a vacancy or a hydride was checked.", "series": "XPS shifts: pairs of H in oxygen vacancies in amorphous In–Ga–Zn oxide (In:Ga:Zn = 5:1:3)", "cell": {"name": "cell 3, site 164", "atoms_with_no_defect": "In40 Ga8 Zn24 O96", "side_Å": 12.96, "film's_density_g/cm³": 6.31}, "charge": "0", "hydrogen_is": "two H on metals", "metals_about_the_vacant_site_in_the_perfect_film": "In3Ga", "atoms_within_4_Å_of_the_defect_or_described_below,_by_their_numbers_in_this_cell,_xyz_in_Å": "the vacant site: -0.58 0.27 -2.48; H 167: 0.00 0.00 0.00; H 168: -0.26 0.42 -2.58; Ga 45: 0.39 0.96 -4.01; In 5: -0.03 -1.38 -1.01; In 21: -1.75 1.36 -0.89; In 17: -2.31 -0.83 -3.65; O 137: -1.43 1.14 1.50; O 90: 2.06 0.89 -0.95; O 131: -3.00 0.88 -2.64; Ga 42: 2.42 0.51 0.82; O 165: -1.07 0.25 -5.05; O 72: -2.56 -0.56 -0.38; O 132: -1.22 -2.30 -2.51; O 140: -0.44 2.87 -1.42; Ga 44: -0.14 0.58 2.69; O 100: 1.66 -0.53 -4.30; O 98: 1.39 1.38 2.04; O 123: 1.91 2.04 -3.52; O 160: 0.21 -1.21 2.76; O 120: -0.75 -2.96 0.28; O 129: -0.37 2.74 -4.64; O 146: 1.67 -2.04 -1.95; In 39: 2.90 -0.24 -2.48; O 91: 2.73 -1.29 1.37; Zn 59: -3.00 0.01 1.42; In 10: 1.77 2.93 -1.62; Zn 64: 2.64 -2.48 -0.26; Zn 62: -0.68 3.98 -3.21; Zn 53: 1.61 -2.52 -3.93; Zn 69: -2.10 2.13 -5.50; O 111: -3.86 -1.85 -2.32; In 12: -2.70 -2.77 -0.76; In 0: -0.58 -3.10 2.45", "atoms": [{"line": "O 1s of atom 132", "is": "the most changed O within 4 Å", "neighbours_(and_how_many_O_each_metal_has)": "Zn at 2.01 Å (4 O), In at 2.12 Å (3 O), In at 2.16 Å (5 O), In at 2.34 Å (6 O)", "from_the_defect_Å": 2.65, "in_the_perfect_film": "Zn at 1.94 Å (4 O), In at 2.19 Å (6 O), In at 2.22 Å (6 O), In at 2.22 Å (6 O)", "moved_from_there_Å": 0.16, "initial-state_shift_in_r²SCAN_eV": 0.53, "of_which_the_change_from_the_perfect_film_eV": 0.68, "shift_with_the_hole_eV": {"r²SCAN": 0.38, "LAK": 0.4, "HSE06": 0.42}}, {"line": "In 3d of atom 5", "is": "the nearest metal to an H on metal", "neighbours": "O at 2.05, 2.12 and 2.16 Å; H at 1.71 and 2.39 Å; nearest metal Zn at 2.99 Å", "from_the_defect_Å": 1.71, "in_the_perfect_film": "O at 2.09, 2.16, 2.20, 2.22, 2.22 and 2.23 Å; nearest metal In at 2.99 Å", "moved_from_there_Å": 0.13, "initial-state_shift_in_r²SCAN_eV": 0.52, "of_which_the_change_from_the_perfect_film_eV": 0.59, "shift_with_the_hole_eV": {"r²SCAN": 0.26, "LAK": 0.28, "HSE06": 0.27}}, {"line": "Ga 2p of atom 45", "is": "the nearest metal to an H on metal", "neighbours": "O at 1.93, 1.93, 1.99 and 2.03 Å; H at 1.66 Å; nearest metal Zn at 3.12 Å", "from_the_defect_Å": 1.66, "in_the_perfect_film": "O at 1.88, 1.93, 1.93, 1.98 and 2.01 Å; nearest metal In at 3.08 Å", "moved_from_there_Å": 0.07, "initial-state_shift_in_r²SCAN_eV": 0.38, "of_which_the_change_from_the_perfect_film_eV": 0.32, "shift_with_the_hole_eV": {"r²SCAN": 0.13, "LAK": 0.16, "HSE06": 0.14}}], "other_atoms_within_4_Å": {"columns": "the atom (and its neighbours), its distance from the defect in Å, its initial-state shift in r²SCAN, and the change in that from the perfect film, in eV", "rows": ["In 21 (5 O and 2 H, was 5 O) 2.26 0.57 0.41", "In 17 (5 O, was 6 O) 2.36 0.50 0.27", "O 137 (InGaZn2, was GaZn2) 2.37 -0.01 0.27", "O 90 (In2Ga) 2.43 -0.33 -0.28", "O 131 (In3Zn) 2.50 -0.08 0.11", "Ga 42 (4 O) 2.61 -0.23 0.05", "O 165 (InGaZn2) 2.61 0.07 0.16", "O 72 (In3Zn) 2.65 0.06 0.13", "O 140 (In2Zn2) 2.71 0.11 0.10", "Ga 44 (4 O) 2.75 -0.29 0.14", "O 100 (In2GaZn) 2.76 0.28 0.24", "O 98 (Ga2Zn) 2.83 -0.11 0.01", "O 123 (In2GaZn, was In2Ga) 2.87 -0.48 -0.18", "O 160 (In2Ga) 3.02 -0.12 0.01", "O 120 (In4) 3.06 0.40 0.16", "O 129 (InGaZn2) 3.10 0.28 -0.10", "O 146 (In2Zn2) 3.19 0.21 0.40", "In 39 (5 O, was 6 O) 3.23 0.01 -0.06", "O 91 (In2GaZn) 3.31 0.01 0.03", "Zn 59 (4 O) 3.32 -0.02 0.09", "In 10 (6 O, was 5 O) 3.36 -0.49 -0.41", "Zn 64 (4 O) 3.63 0.30 -0.01", "Zn 62 (4 O) 3.64 0.16 -0.07", "Zn 53 (4 O) 3.74 0.22 0.20", "Zn 69 (5 O) 3.86 -0.14 -0.02", "O 111 (In4) 3.91 0.15 0.05", "In 12 (6 O) 3.95 0.22 0.32", "In 0 (5 O) 3.99 0.22 0.05"]}, "initial-state_shifts_in_r²SCAN_of_the_cell's_95_O": {"mean_change_from_the_perfect_film_of_the_16_within_4_Å_eV": 0.11, "greatest_eV": {"here": 0.79, "at_the_same_sites_in_the_perfect_film": 0.79}, "number_over_+0.8_eV": {"here": 0, "at_the_same_sites_in_the_perfect_film": 0}}, "mean_seconds_for_one_hole_on_16_vCPUs,_with_the_last_two_starting_from_r²SCAN's_orbitals": {"the start in PBEsol": 183, "r²SCAN": 283, "LAK": 346, "HSE06": 1910}, "run_times": ["r²SCAN ground state, with core levels and field gradients, in VASP, 2 runs (168 to 169 atoms): 543 to 666 s each on 16 vCPUs (Intel Xeon).", "single points with a core hole in r²SCAN, then LAK, then HSE06, in VASP, 3 runs (169 atoms): 2,545 to 3,019 s each on 16 vCPUs (AMD EPYC).", "LAK ground state, with core levels and field gradients, in VASP (169 atoms): 881 s on 16 vCPUs (Intel Xeon).", "HSE06 ground state, with core levels and field gradients, in VASP (169 atoms): 2,989 s on 16 vCPUs (Intel Xeon)."]}